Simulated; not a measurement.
{"formula": "V4MoMn3", "space_group": "P4/mmm", "property": "altermagnetism and spin splitting", "method": {"name": "r²SCAN", "program": "dft", "known_error": "Its classing of a given order agreed with a second analysis for all 137 antiferromagnets in our tests, so it is as sure as the calculated order and structure."}, "notes": ["The remaining notes are on the crystal's structure and ground state.", "r²SCAN can give a metal moments that are too large, or that the real one lacks, and can choose the wrong order.", "r²SCAN's large moments on V made several metals' volumes over 5% too large in our tests."], "structure": {"cell": {"a": 3.01, "c": 11.96}, "sites": [["V", "2g", 0, 0, 0.1271], ["V", "2g", 0, 0, 0.3758], ["Mo", "1c", 0.5, 0.5, 0], ["Mn", "1d", 0.5, 0.5, 0.5], ["Mn", "2h", 0.5, 0.5, 0.2549]], "relaxed_in": "r²SCAN", "starting_structure": "a calculated one from the Alexandria database"}, "values": {"is_altermagnet": false, "largest_spin_moment_within_a_sphere_μB": 2.76}, "ground_state": {"method": "r²SCAN", "program": "dft", "energy_above_hull_meV_per_atom": 19, "magnetic_order": "antiferromagnetic"}, "notes_on_the_results": {"notes": ["In the calculated order, spins are opposed in all of the Mn2–V2 pairs at 2.57 Å and in all of the Mn1–V2 pairs at 2.60 Å. An element's sites are numbered as they come in the structure. The real crystal's pattern can be another.", "It isn't an altermagnet, since a translation takes one spin's atoms to the other's, which makes the two spins' bands the same at every k-point. None of the orders that were searched is one."]}}